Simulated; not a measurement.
{"material": "amorphous Hf₂Nd₂O₇ on Si", "family": "amorphous insulators on silicon, germanium and other cubic channels", "design": {"channel": "Si", "host": "Hf", "guest": "Nd", "share": 0.5, "nitrogen": 0}, "what": "one cell of amorphous Hf₂Nd₂O₇", "formula": "Hf18Nd18O63", "method": "Quenched from the melt with the learned potential PET-MAD, which also gave the vibrations, and relaxed with its cell in r²SCAN (our DFT code). The gap with vibrations is from one snapshot, so its difference from the gap at rest is noisy. A gap is at Γ. It passes over one filled level for every 20 anions, and up to as many empty ones that are spread over fewer than ten atoms. The optical permittivity is from r²SCAN in VASP.", "check_against_measurements": {"summary": "This method failed its check, against internal photoemission from one group on 12 channels and photoemission from seven groups on silicon. Between channels, a change in the insulator's conduction edge over the channel's valence edge was 0.68 eV off (root mean square), where 0.5 was allowed and predicting no change gives 0.70. A change of insulator was 0.69 eV off for electrons, against 0.64, and 0.87 for holes, against 0.92. Without silica, both were about twice as far off as predicting no change. Against internal photoemission, the conduction edges of insulators other than silica lay 0.5 eV too low on silicon, on average, and 0.5 eV too high on germanium. Barriers for holes were 0.7 eV too high on average, and Al₂O₃'s and HfO₂'s on silicon 0.9 to 2.3 eV too high. Nine of the alloy channels weren't compared, SiGe among them. The channel's gap, which the barrier for electrons subtracts, is unchecked, as are the density, the permittivity and the bonds.", "properties": {}}, "known_limit": "Where our DFT code holds a lanthanide's 4f shell in the core, it uses pslibrary's PAW files with an added f projector. That projector was set by agreement with VASP, so a repeat in VASP isn't wholly independent.", "caveats": ["The learned potential treated Nd as La. DFT has Nd with its 4f shell in the core, so the edges leave out any 4f levels.", "By our own rule, a cell is partly crystallised if its cations' strongest Bragg peak is over half a perfect crystal's. Glassy ones have 0.15 to 0.4 of it, and some lie between.", "The hybrid's gaps of these glasses can miss those of real films by about 2 eV either way. Silica's is 9.9 eV against a measured 8.9 (Afanas'ev and Stesmans, 2000)."], "quench_ps": 13.8, "partly_crystallised": false, "density_g_cm3": 7.879, "optical_permittivity_zz": 4.123, "gap_ev": {"r2scan": 4.234, "hse06": 5.238, "dielectric_dependent_pbe0": 5.913, "dielectric_dependent_pbe0_with_vibrations": 5.626}, "cations": {"Hf": {"anions_around": 6.111, "median_bond_angstrom": 2.104}, "Nd": {"anions_around": 7.167, "median_bond_angstrom": 2.447}}, "largest_force_left_ev_angstrom": 0.037, "structure_from_learned_potential": {"lattice_angstrom": [[11.492, 0.0, 0.0], [0.0, 11.492, 0.0], [0.0, 0.0, 11.492]], "sites_fractional": [["O", 0.8538, 0.3378, 0.7305], ["Hf", 0.2221, 0.1557, 0.9909], ["Hf", 0.9653, 0.2936, 0.8452], ["O", 0.8531, 0.8037, 0.5823], ["O", 0.2784, 0.5072, 0.3944], ["O", 0.8036, 0.8153, 0.2662], ["O", 0.6143, 0.3731, 0.3479], ["Hf", 0.7878, 0.4311, 0.3336], ["O", 0.0939, 0.9296, 0.7395], ["O", 0.5778, 0.2707, 0.9971], ["Nd", 0.7289, 0.7502, 0.9291], ["O", 0.0836, 0.0749, 0.0719], ["O", 0.0736, 0.1541, 0.821], ["O", 0.2049, 0.7253, 0.7014], ["O", 0.1299, 0.0486, 0.4713], ["Hf", 0.0347, 0.7206, 0.0201], ["O", 0.7059, 0.5545, 0.2154], ["O", 0.3336, 0.2568, 0.8791], ["Nd", 0.4926, 0.5412, 0.4128], ["O", 0.8259, 0.5567, 0.4443], ["O", 0.8726, 0.1783, 0.9435], ["Hf", 0.7003, 0.099, 0.9308], ["O", 0.115, 0.5887, 0.1154], ["O", 0.7522, 0.0615, 0.1169], ["Nd", 0.9693, 0.6739, 0.3025], ["O", 0.3193, 0.1558, 0.1288], ["O", 0.5501, 0.1604, 0.2578], ["O", 0.0258, 0.8149, 0.1672], ["Nd", 0.981, 0.9823, 0.9202], ["Nd", 0.1691, 0.9271, 0.2417], ["Hf", 0.0936, 0.0852, 0.656], ["Nd", 0.9542, 0.4346, 0.577], ["O", 0.6642, 0.6774, 0.762], ["O", 0.2985, 0.5262, 0.6528], ["O", 0.0894, 0.6082, 0.8826], ["O", 0.2883, 0.4928, 0.9677], ["O", 0.845, 0.5759, 0.674], ["Hf", 0.1155, 0.4605, 0.9979], ["O", 0.8639, 0.3005, 0.4287], ["O", 0.4651, 0.0462, 0.5391], ["O", 0.5955, 0.901, 0.2564], ["Nd", 0.6753, 0.4596, 0.7623], ["Hf", 0.3062, 0.0863, 0.4737], ["O", 0.762, 0.3336, 0.1651], ["Nd", 0.9439, 0.2128, 0.1477], ["Nd", 0.4526, 0.0854, 0.7661], ["Hf", 0.8143, 0.4962, 0.0798], ["O", 0.0663, 0.5937, 0.5469], ["Nd", 0.7546, 0.9785, 0.6353], ["Nd", 0.9942, 0.7255, 0.6992], ["O", 0.4427, 0.3994, 0.1414], ["Hf", 0.2265, 0.6402, 0.4939], ["O", 0.9274, 0.4731, 0.2368], ["O", 0.4761, 0.6739, 0.2651], ["Nd", 0.5749, 0.2051, 0.4743], ["Nd", 0.2909, 0.3256, 0.6554], ["O", 0.6585, 0.1267, 0.7615], ["O", 0.3234, 0.8561, 0.1362], ["O", 0.4767, 0.2733, 0.6395], ["O", 0.5964, 0.5481, 0.589], ["Nd", 0.4648, 0.0029, 0.132], ["Hf", 0.7575, 0.9834, 0.2756], ["O", 0.9142, 0.0711, 0.3058], ["Nd", 0.3792, 0.6776, 0.0922], ["O", 0.398, 0.8915, 0.7322], ["Hf", 0.2494, 0.865, 0.8196], ["O", 0.3919, 0.705, 0.5108], ["Nd", 0.5022, 0.8675, 0.4378], ["Hf", 0.2458, 0.5831, 0.8075], ["O", 0.5795, 0.7419, 0.0676], ["Hf", 0.4329, 0.374, 0.9576], ["Hf", 0.6468, 0.7234, 0.2319], ["Hf", 0.988, 0.1666, 0.4352], ["O", 0.3452, 0.2446, 0.4256], ["O", 0.6171, 0.8254, 0.6016], ["O", 0.6983, 0.0323, 0.4371], ["O", 0.146, 0.3071, 0.0716], ["Hf", 0.5879, 0.3003, 0.1754], ["O", 0.4791, 0.4794, 0.8349], ["O", 0.1432, 0.841, 0.9597], ["Nd", 0.4745, 0.7039, 0.7035], ["O", 0.2675, 0.114, 0.6498], ["O", 0.9283, 0.7821, 0.8888], ["O", 0.34, 0.7115, 0.8799], ["O", 0.781, 0.9581, 0.8688], ["Hf", 0.7279, 0.6769, 0.5701], ["O", 0.3416, 0.9785, 0.3455], ["O", 0.1145, 0.397, 0.8199], ["O", 0.7141, 0.5249, 0.9477], ["O", 0.9426, 0.4019, 0.9891], ["O", 0.8737, 0.6574, 0.0759], ["O", 0.6413, 0.6991, 0.4115], ["O", 0.0814, 0.2584, 0.5771], ["Nd", 0.2569, 0.3306, 0.2616], ["O", 0.2848, 0.0217, 0.8997], ["O", 0.1537, 0.7463, 0.3758], ["O", 0.0854, 0.2413, 0.3091], ["O", 0.5473, 0.0232, 0.9508], ["O", 0.9297, 0.0802, 0.5888]]}, "structure_after_r2scan": {"lattice_angstrom": [[11.473, 0.061, -0.006], [0.061, 11.663, -0.122], [-0.006, -0.122, 10.739]], "sites_fractional": [["O", 0.8467, 0.3647, 0.7315], ["Hf", 0.2129, 0.1668, 0.0009], ["Hf", 0.9736, 0.2958, 0.8223], ["O", 0.8719, 0.7992, 0.5554], ["O", 0.2989, 0.5108, 0.3773], ["O", 0.7987, 0.8398, 0.2731], ["O", 0.6086, 0.3461, 0.3373], ["Hf", 0.7712, 0.4317, 0.373], ["O", 0.1194, 0.9253, 0.77], ["O", 0.5545, 0.3086, 0.9479], ["Nd", 0.74, 0.6921, 0.8849], ["O", 0.0999, 0.077, 0.1077], ["O", 0.0927, 0.1482, 0.8557], ["O", 0.2302, 0.7074, 0.682], ["O", 0.1289, 0.0559, 0.4792], ["Hf", 0.0029, 0.7184, 0.0439], ["O", 0.6873, 0.5383, 0.2284], ["O", 0.3162, 0.2481, 0.8643], ["Nd", 0.5073, 0.5412, 0.3733], ["O", 0.8561, 0.5676, 0.444], ["O", 0.8828, 0.1844, 0.924], ["Hf", 0.7223, 0.1051, 0.9062], ["O", 0.0619, 0.5851, 0.1453], ["O", 0.8058, 0.0491, 0.0894], ["Nd", 0.9602, 0.7282, 0.3672], ["O", 0.3595, 0.2238, 0.1104], ["O", 0.5884, 0.134, 0.2329], ["O", 0.0008, 0.8288, 0.1851], ["Nd", 0.9708, 0.982, 0.9583], ["Nd", 0.1839, 0.8969, 0.2102], ["Hf", 0.1056, 0.0735, 0.6787], ["Nd", 0.9754, 0.4653, 0.593], ["O", 0.6237, 0.6139, 0.7253], ["O", 0.2114, 0.4967, 0.6217], ["O", 0.0881, 0.6208, 0.8929], ["O", 0.2735, 0.503, 0.0035], ["O", 0.8624, 0.6132, 0.7014], ["Hf", 0.0993, 0.4698, 0.0142], ["O", 0.8631, 0.3187, 0.4743], ["O", 0.4581, 0.0331, 0.5405], ["O", 0.5963, 0.8982, 0.2226], ["Nd", 0.6431, 0.4117, 0.7478], ["Hf", 0.3046, 0.0791, 0.4655], ["O", 0.7361, 0.3071, 0.1067], ["Nd", 0.9366, 0.2274, 0.1553], ["Nd", 0.4556, 0.0944, 0.7736], ["Hf", 0.7975, 0.4771, 0.0842], ["O", 0.0593, 0.6353, 0.5277], ["Nd", 0.7665, 0.9665, 0.624], ["Nd", 0.0162, 0.7505, 0.706], ["O", 0.4546, 0.4298, 0.1489], ["Hf", 0.2344, 0.6416, 0.49], ["O", 0.8908, 0.4116, 0.2364], ["O", 0.4932, 0.7001, 0.2571], ["Nd", 0.5734, 0.191, 0.4754], ["Nd", 0.2965, 0.3229, 0.6583], ["O", 0.6618, 0.1294, 0.7305], ["O", 0.3418, 0.8391, 0.0777], ["O", 0.4948, 0.2842, 0.6471], ["O", 0.6602, 0.4941, 0.5242], ["Nd", 0.4567, 0.0081, 0.1213], ["Hf", 0.7436, 0.0022, 0.2592], ["O", 0.8793, 0.1114, 0.3268], ["Nd", 0.4166, 0.6516, 0.0738], ["O", 0.4019, 0.9029, 0.7733], ["Hf", 0.2722, 0.8644, 0.8937], ["O", 0.4089, 0.6937, 0.5044], ["Nd", 0.5199, 0.8604, 0.4228], ["Hf", 0.2368, 0.5663, 0.7995], ["O", 0.5988, 0.721, 0.0326], ["Hf", 0.3967, 0.3699, 0.9647], ["Hf", 0.674, 0.7264, 0.2084], ["Hf", 0.9798, 0.1826, 0.4618], ["O", 0.3514, 0.2353, 0.4265], ["O", 0.6316, 0.8138, 0.6206], ["O", 0.6776, 0.018, 0.4394], ["O", 0.1361, 0.3139, 0.0883], ["Hf", 0.5755, 0.2893, 0.1557], ["O", 0.392, 0.4661, 0.8018], ["O", 0.1264, 0.8404, 0.9983], ["Nd", 0.4606, 0.7282, 0.7049], ["O", 0.2733, 0.119, 0.6546], ["O", 0.9179, 0.7886, 0.898], ["O", 0.3407, 0.6977, 0.8807], ["O", 0.7926, 0.965, 0.8413], ["Hf", 0.7334, 0.661, 0.5713], ["O", 0.3474, 0.9796, 0.3175], ["O", 0.1184, 0.4088, 0.826], ["O", 0.7087, 0.5022, 0.9303], ["O", 0.9376, 0.403, 0.9831], ["O", 0.8324, 0.6561, 0.0875], ["O", 0.6589, 0.7039, 0.4035], ["O", 0.0591, 0.26, 0.6352], ["Nd", 0.2546, 0.3419, 0.2738], ["O", 0.307, 0.0275, 0.9571], ["O", 0.1743, 0.7599, 0.3685], ["O", 0.0835, 0.2623, 0.3448], ["O", 0.564, 0.0619, 0.9577], ["O", 0.9396, 0.0694, 0.6129]]}, "run_times": ["r²SCAN and HSE06 on the channel's crystal in our DFT code (8 atoms): 26 s on 16 vCPUs (Intel Xeon).", "melt, quench and vibrations of the glass with PET-MAD, 6 runs (99 atoms): 936 to 2,551 s each on 4 vCPUs (AMD EPYC, Intel Xeon).", "r²SCAN relaxation of the glass in our DFT code, 6 runs (99 atoms): 188 to 785 s each on 16 vCPUs (AMD EPYC, Intel Xeon).", "levels of the glass in our DFT code, once with HSE06 and twice with dielectric-dependent PBE0, 6 runs (99 atoms): 411 to 823 s each on 16 vCPUs (AMD EPYC, Intel Xeon).", "melt and quench of the insulator on the channel with PET-MAD, 10 runs (214 atoms): 956 to 1,427 s each on 16 vCPUs (AMD EPYC).", "r²SCAN relaxation of the stack in our DFT code, 10 runs (214 atoms): 167 to 447 s each on 16 vCPUs (AMD EPYC, Intel Xeon)."]}